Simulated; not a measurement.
{"formula": "CsIrPbH6", "space_group": "P3m1", "property": "Mössbauer parameters", "of": {"nucleus": "193Ir"}, "method": {"name": "r²SCAN", "program": "dft", "known_error": "These runs use's own PAW data, which differ from the ground state's."}, "notes": ["Spin–orbit coupling is left out, which can move the gradients at and beside Ir and Pb. In our tests it moved some heavy elements' by next to nothing, and Bi's in Bi₂Se₃ by over half.", "The remaining notes are on the crystal's structure and ground state.", "The gap in r²SCAN is typically 20 to 30% too narrow, by our tests.", "With spin–orbit coupling a gap in r²SCAN is usually too narrow, so it needn't be nearer the real one than the gap without."], "values": {"sites": {"Ir": {"isomer_shift_mm_per_s": 0.49, "quadrupole_splitting_mm_per_s": -1.23, "Vzz_1e21_V_per_m2": -8.01, "asymmetry": 0, "Vzz_axis": "along c"}}}, "structure": {"cell": {"a": 5.155, "c": 6.131}, "sites": [["Cs", "1a", 0, 0, 0], ["Ir", "1b", "1/3", "2/3", 0.4173], ["Pb", "1c", "2/3", "1/3", 0.5354], ["H", "3d", 0.1792, 0.8208, 0.5662], ["H", "3d", 0.4821, 0.5179, 0.2474]], "relaxed_in": "r²SCAN", "starting_structure": "a calculated one from the Alexandria database"}, "ground_state": {"method": "r²SCAN", "program": "dft", "energy_above_hull_meV_per_atom": 0, "magnetic_order": "none"}, "notes_on_the_results": {"notes": ["The parameters are for atoms at rest. Velocities are for the γ ray of 73 keV. The splitting has the sign of eQVzz, for the ground level's tabulated quadrupole moment Q of +751 mb (Stone, IAEA, INDC(NDS)-0833, 2021).", "By Löwdin's projections in the DFT code, Ir's d orbitals hold 7.97 electrons, and dxy + dx²−y² − (dxz + dyz)/2 − dz² is −0.06, with z along the axis of Vzz. These counts move charge from anions to cations, so they compare only between sites with like neighbours, and to about 0.03 electron. A positive imbalance makes Vzz more positive, but uneven p orbitals, which aren't counted, often outweigh it.", "The isomer shift is against Ir metal, from the density at the nucleus by a straight line that is fitted to the measured shifts of 7 sites. So few sites make the known error itself unsure, and five of them are complex ions, which we calculated in salts of our own choice."]}, "run_times": {"this_property": ["r²SCAN single point with electric field gradients (9 atoms, 288 k-points): 14 s on 4 vCPUs (Intel Xeon).", "r²SCAN single point (9 atoms, 288 k-points): 10 s on 4 vCPUs (Intel Xeon).", "Together these used 96 vCPU-seconds."]}}